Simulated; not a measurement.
{"formula": "(NH4)2Pd(C2O4)2·2H2O", "space_group": "P2_1/c", "property": "electric field gradients and quadrupole couplings", "method": {"name": "r²SCAN+rVV10", "program": "dft", "known_error": "In our tests on 74 crystals, 83 quadrupole couplings of various elements lay typically 10% from the measured ones, and within 25% four times in five, though small ones can be far off."}, "notes": ["The gradients are for atoms at rest. Vzz is the tensor's principal value of largest size. A coupling is the size of eQVzz/h, for the isotope's tabulated quadrupole moment Q (Stone, IAEA, INDC(NDS)-0833, 2021). A site's number counts its element's sites in the structure's order.", "Our tests had no ²H, and no ¹⁴N in a molecule. Where water or a CH₃, NH₃ or NH₄ group turns, a measured coupling is an average, and can be far smaller.", "The remaining notes are on the crystal's structure and ground state.", "In a crystal of molecules, the gap in r²SCAN+rVV10 was typically 35 to 45% narrower than by G₀W₀ in our tests."], "caution": "Some of these results are doubtful; see the notes after them.", "values": {"sites": {"N": {"Vzz_1e21_V_per_m2": -0.41, "asymmetry": 0.19, "Vzz_axis": "towards a neighbouring H", "isotope": "14N", "quadrupole_coupling_size_MHz": 0.202, "highest_NQR_line_MHz": 0.162}, "H1": {"Vzz_1e21_V_per_m2": 3.87, "asymmetry": 0.12, "isotope": "2H", "quadrupole_coupling_size_MHz": 0.268, "highest_NQR_line_MHz": 0.208}, "H2": {"Vzz_1e21_V_per_m2": 3.81, "asymmetry": 0.12, "isotope": "2H", "quadrupole_coupling_size_MHz": 0.263, "highest_NQR_line_MHz": 0.205}, "H3": {"Vzz_1e21_V_per_m2": 2.51, "asymmetry": 0.01, "isotope": "2H", "quadrupole_coupling_size_MHz": 0.173, "highest_NQR_line_MHz": 0.13}, "H4": {"Vzz_1e21_V_per_m2": 2.89, "asymmetry": 0.01, "isotope": "2H", "quadrupole_coupling_size_MHz": 0.2, "highest_NQR_line_MHz": 0.15}, "H5": {"Vzz_1e21_V_per_m2": 2.95, "asymmetry": 0.03, "isotope": "2H", "quadrupole_coupling_size_MHz": 0.204, "highest_NQR_line_MHz": 0.154}, "H6": {"Vzz_1e21_V_per_m2": 2.95, "asymmetry": 0.02, "isotope": "2H", "quadrupole_coupling_size_MHz": 0.204, "highest_NQR_line_MHz": 0.154}, "Pd": {"Vzz_1e21_V_per_m2": null}, "C1": {"Vzz_1e21_V_per_m2": 3.55, "asymmetry": 0.5}, "C2": {"Vzz_1e21_V_per_m2": 3.41, "asymmetry": 0.5}, "O1": {"Vzz_1e21_V_per_m2": -14.1, "asymmetry": 0.83, "isotope": "17O", "quadrupole_coupling_size_MHz": 8.7, "highest_NQR_line_MHz": 2.37}, "O2": {"Vzz_1e21_V_per_m2": 9.62, "asymmetry": 0.34, "isotope": "17O", "quadrupole_coupling_size_MHz": 5.95, "highest_NQR_line_MHz": 1.75}, "O3": {"Vzz_1e21_V_per_m2": 10.0, "asymmetry": 0.28, "isotope": "17O", "quadrupole_coupling_size_MHz": 6.2, "highest_NQR_line_MHz": 1.83}, "O4": {"Vzz_1e21_V_per_m2": -12.7, "asymmetry": 0.31, "isotope": "17O", "quadrupole_coupling_size_MHz": 7.85, "highest_NQR_line_MHz": 2.31}, "O5": {"Vzz_1e21_V_per_m2": -13.4, "asymmetry": 0.2, "isotope": "17O", "quadrupole_coupling_size_MHz": 8.3, "highest_NQR_line_MHz": 2.47}}}, "structure": {"cell": {"a": 6.561, "b": 13.879, "c": 6.019, "beta": 107.75}, "sites": [["N", "4e", 0.4286, 0.1502, 0.0203], ["H", "4e", -0.0189, 0.2641, 0.4865], ["H", "4e", 0.1127, 0.1742, 0.4672], ["H", "4e", 0.3009, 0.1885, 0.0443], ["H", "4e", 0.3801, 0.11, 0.8701], ["H", "4e", 0.4604, 0.7009, 0.4889], ["H", "4e", 0.5028, 0.6061, 0.3398], ["Pd", "2a", 0, 0, 0], ["C", "4e", 0.2502, 0.5094, 0.962], ["C", "4e", 0.2672, 0.6091, 0.8559], ["O", "4e", 0.1048, 0.2264, 0.5722], ["O", "4e", 0.1322, 0.0531, 0.3228], ["O", "4e", 0.1704, 0.6176, 0.6352], ["O", "4e", 0.3488, 0.006, 0.6681], ["O", "4e", 0.3708, 0.6726, 0.9813]], "relaxed_in": "r²SCAN+rVV10", "starting_structure": "a measured one from the Crystallography Open Database"}, "ground_state": {"method": "r²SCAN+rVV10", "program": "dft", "energy_above_hull_meV_per_atom": 79, "magnetic_order": "none"}, "notes_on_the_results": {"notes": ["In 10²¹ V/m², Vzz comes out as −17.9 (asymmetry 0.40) at Pd. That isn't given as a value, since it's what is left of large parts that cancel, on which our codes have disagreed.", "By Löwdin's projections, N's p orbital along the axis of Vzz holds 1.42 electrons, and the two across it 1.41 each on average. These counts move charge from anions to cations, so they compare only between sites with like neighbours, and to about 0.03 electron. In our tests an imbalance of under 0.2 electron followed the gradient poorly.", "Where the asymmetry is near 1, Vzz's sign and axis say little.", "The remaining notes are on the crystal's structure and ground state.", "Its volume ends 7% smaller than in the measured structure from which it began. The calculation leaves out thermal and zero-point expansion."]}, "run_times": {"this_property": ["r²SCAN+rVV10 single point with electric field gradients (58 atoms, 80 k-points): 12 s on 16 vCPUs (AMD EPYC).", "r²SCAN+rVV10 single point (58 atoms, 80 k-points): 18 s on 16 vCPUs (AMD EPYC).", "Together these used 8.0 vCPU-minutes."]}}